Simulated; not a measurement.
{"material": "amorphous Hf₆₄La₃₆ oxide", "family": "amorphous high-κ oxides", "design": {"base": "Hf", "second": "La", "second_percent": 36, "third": null, "third_percent": 0, "fourth": null, "fourth_percent": 0, "nitrogen": 0}, "nominal_atomic_percent": {"Hf": 22.7, "La": 12.77, "O": 64.54}, "method": "One cell of this glass, which learned potentials quenched from the melt and DFT then relaxed. One cell's values scatter about the glass's. Springs kept the hot anions from pairing. So fast a quench leaves more disorder than a real glass has, and the composition may really crystallise or unmix. VASP then calculated the cells in r²SCAN+rVV10 at one k-point, without spin. A cell counts as relaxed if no force is over 0.15 eV/Å. A learned potential proposes how the ions follow a strain or a field, and directions in which it slides are pinned. That can leave one cell's modulus a fifth too high. The moduli are Voigt's averages, an upper bound. Neighbours are counted within 1.32 times the cation's usual distance to its three nearest anions, and their means are over the cations. The mean bond length averages each kind of bond's median. The formation energy is from the elements' crystals and molecules, whose runs had their own cutoff and k-meshes, with no correction. The electrons' responses are plain r²SCAN's. The spectrum is of independent electrons on a finer mesh, with the empty bands raised by HSE06's shift. Tauc's line is fitted where α is 30,000 to 200,000 per cm, and no gap is given where it ends well below the cells' lowest transitions. The index is at 633 nm, from ε∞ in a finite field, with that spectrum's dispersion.", "check_against_measurements": {"summary": "Against measurements on dense films and bulk glasses of oxides and oxynitrides, this method's mean error, and its root-mean-square error in a change, were: density 1% low and 5% (45 cases); Young's modulus 18% low and 21% (29 cases); index 1% high and 3% (34 cases); dielectric constant κ 3% low and 37% (76 cases); Tauc gap 13% low and 23% (31 cases, and 1 with no value). Over amorphous materials of all sorts, they were 1% high and 2% for 50 bond lengths, and 1% high and 13% for 53 coordination numbers. No formation energy or thermal conductivity was compared.", "properties": {"density": {"bar": "met", "least_change_taken_as_resolved": "12%"}, "Young's modulus": {"bar": "missed, with an error in a change of 21% (23% among films), against a bar of 11% and 64% for predicting no change", "least_change_taken_as_resolved": "26%"}, "refractive index": {"bar": "missed, with an error in a change of 4.1% among films, against a bar of 3.5% and 19% for predicting no change", "least_change_taken_as_resolved": "7%"}, "dielectric constant κ": {"bar": "missed, with an error in a change of 37% (45% among films), against a bar of 15% and 90% for predicting no change", "least_change_taken_as_resolved": "57%"}, "Tauc gap": {"bar": "missed, with an error in a change of 23%, against a bar of 9% and 39% for predicting no change", "least_change_taken_as_resolved": "26%"}, "mean bond length": {"bar": "missed, with an error in a change of 2.7% among films, against a bar of 2% and 22% for predicting no change", "least_change_taken_as_resolved": "4%"}, "mean coordination number": {"bar": "missed, with an error in a change of 13% (15% among films), against a bar of 10% and 69% for predicting no change", "least_change_taken_as_resolved": "17%"}}}, "known_limit": "In the comparison with measurements, five of nine films with much La or Zr had a calculated κ of 1.6 to 1.8 times the measured one, though two of LaLuO₃ had a third too little. So a rise in κ that comes from adding either may not be real.", "atoms_in_the_cell": {"Hf": 23, "La": 12, "O": 64}, "density_g_per_cm3": 7.969, "youngs_modulus_gpa": 95.406, "mean_coordination": 6.429, "mean_bond_length_angstrom": 2.251, "formation_energy_ev_per_atom": -3.756, "bulk_modulus_gpa": 95.863, "shear_modulus_gpa": 35.756, "failures": [], "structure_from_the_learned_potential": {"cubic_cell_side_angstrom": 11.278, "positions_angstrom": {"Hf": [[3.424, 3.28, 3.043], [8.396, 2.826, 3.844], [0.658, 8.893, 1.228], [9.624, 7.432, 5.863], [5.868, 2.266, 8.375], [8.743, 8.27, 10.589], [8.399, 0.984, 10.147], [11.062, 5.214, 2.944], [3.514, 10.417, 7.921], [3.084, 4.573, 9.069], [6.658, 1.224, 1.564], [5.831, 9.083, 1.841], [3.44, 8.19, 10.194], [8.924, 3.891, 6.771], [8.758, 7.854, 2.607], [5.219, 3.675, 0.198], [5.409, 0.43, 4.924], [0.243, 2.056, 8.726], [1.688, 3.788, 0.622], [11.209, 1.913, 4.889], [5.596, 4.417, 5.812], [8.762, 4.496, 0.527], [0.839, 8.032, 4.308]], "La": [[3.309, 6.989, 6.861], [7.049, 9.865, 8.038], [2.903, 2.246, 6.463], [3.322, 6.712, 2.44], [0.008, 9.833, 8.112], [2.908, 0.773, 10.759], [6.077, 8.282, 5.073], [11.089, 5.929, 9.071], [10.647, 1.388, 1.132], [8.924, 10.725, 4.588], [6.63, 5.83, 9.032], [2.451, 0.028, 3.292]], "O": [[10.224, 0.603, 9.32], [9.954, 8.656, 1.029], [4.105, 10.04, 9.874], [8.161, 7.224, 4.534], [1.983, 3.05, 8.415], [7.505, 9.415, 3.166], [6.847, 10.592, 5.773], [4.884, 10.206, 3.724], [10.246, 3.789, 4.18], [5.527, 2.273, 6.343], [6.794, 4.896, 0.058], [1.636, 5.177, 10.5], [7.024, 1.208, 3.688], [3.32, 3.101, 10.716], [10.421, 8.205, 9.407], [5.526, 10.953, 1.193], [10.883, 3.975, 1.213], [3.635, 11.256, 6.052], [0.264, 8.359, 6.231], [7.353, 0.966, 8.426], [9.806, 1.357, 3.349], [2.355, 8.758, 8.305], [8.292, 10.174, 10.042], [10.167, 8.83, 3.797], [7.323, 7.907, 9.196], [7.954, 3.166, 1.955], [1.796, 5.787, 7.962], [9.24, 5.87, 2.135], [0.489, 0.047, 4.426], [7.533, 4.152, 5.104], [3.985, 4.386, 7.117], [9.163, 2.817, 10.723], [10.345, 3.606, 8.173], [3.812, 4.668, 1.342], [7.243, 3.846, 7.77], [1.727, 2.676, 4.446], [2.277, 2.041, 1.759], [1.754, 0.146, 8.74], [9.31, 5.903, 7.104], [5.339, 7.557, 3.11], [9.016, 9.199, 6.68], [2.636, 7.249, 4.681], [0.638, 7.055, 2.371], [4.357, 8.175, 0.714], [4.064, 1.696, 4.083], [7.416, 8.07, 0.967], [9.192, 2.085, 5.794], [4.876, 9.033, 7.238], [1.727, 4.616, 2.602], [5.105, 2.53, 1.854], [4.166, 6.508, 9.325], [0.488, 1.537, 6.769], [10.971, 6.359, 4.671], [1.684, 8.106, 11.069], [9.078, 6.041, 10.481], [0.845, 2.227, 10.732], [4.407, 4.597, 4.252], [4.327, 1.039, 8.541], [6.402, 1.95, 10.821], [1.003, 10.868, 0.98], [5.806, 6.279, 6.48], [1.878, 9.124, 2.867], [8.443, 0.555, 0.875], [5.153, 3.93, 9.388]]}}, "structure_relaxed_by_dft": {"cubic_cell_side_angstrom": 11.229, "positions_angstrom": {"Hf": [[3.421, 3.292, 3.019], [8.349, 2.792, 3.785], [0.663, 8.816, 1.19], [9.558, 7.436, 5.839], [5.86, 2.284, 8.283], [8.709, 8.254, 10.564], [8.359, 0.998, 10.103], [11.012, 5.18, 3.013], [3.459, 10.376, 7.878], [3.099, 4.526, 9.031], [6.605, 1.216, 1.535], [5.776, 9.08, 1.842], [3.444, 8.134, 10.126], [8.95, 3.894, 6.622], [8.681, 7.816, 2.608], [5.233, 3.694, 0.204], [5.376, 0.451, 4.892], [0.248, 2.086, 8.701], [1.674, 3.776, 0.631], [11.14, 1.855, 4.901], [5.619, 4.4, 5.777], [8.764, 4.491, 0.537], [0.821, 8.041, 4.317]], "La": [[3.303, 6.938, 6.824], [6.924, 9.846, 8.062], [2.898, 2.243, 6.402], [3.273, 6.723, 2.405], [11.193, 9.86, 8.077], [2.962, 0.766, 10.732], [6.018, 8.256, 5.055], [11.07, 5.973, 8.987], [10.64, 1.327, 1.086], [8.848, 10.693, 4.605], [6.692, 5.783, 8.956], [2.438, 0.036, 3.287]], "O": [[10.211, 0.62, 9.341], [9.901, 8.628, 1.071], [4.164, 9.978, 9.777], [8.088, 7.176, 4.522], [2.019, 2.98, 8.382], [7.451, 9.401, 3.16], [6.766, 10.545, 5.775], [4.832, 10.184, 3.657], [10.17, 3.812, 4.363], [5.507, 2.235, 6.244], [6.802, 4.91, 0.048], [1.591, 5.115, 10.421], [6.992, 1.194, 3.656], [3.337, 3.1, 10.673], [10.431, 8.24, 9.451], [5.412, 10.941, 1.133], [10.831, 3.916, 1.289], [3.587, 11.203, 5.992], [0.254, 8.338, 6.251], [7.326, 0.976, 8.381], [9.808, 1.406, 3.297], [2.33, 8.693, 8.318], [8.262, 10.15, 10.005], [10.068, 8.758, 3.862], [7.285, 7.886, 9.175], [7.89, 3.152, 1.91], [1.805, 5.685, 7.88], [9.207, 5.826, 2.172], [0.426, 11.195, 4.422], [7.503, 4.141, 5.011], [4.034, 4.302, 7.119], [9.151, 2.829, 10.651], [10.337, 3.624, 8.062], [3.774, 4.663, 1.319], [7.223, 3.821, 7.613], [1.68, 2.606, 4.4], [2.282, 2.024, 1.738], [1.761, 0.131, 8.728], [9.222, 5.911, 7.09], [5.299, 7.534, 3.083], [8.933, 9.185, 6.678], [2.627, 7.264, 4.661], [0.595, 7.018, 2.405], [4.346, 8.171, 0.7], [4.031, 1.691, 4.039], [7.373, 8.058, 0.971], [9.109, 1.992, 5.76], [4.805, 8.971, 7.174], [1.723, 4.603, 2.631], [5.101, 2.561, 1.869], [4.165, 6.449, 9.292], [0.469, 1.457, 6.773], [10.943, 6.337, 4.715], [1.736, 7.92, 11.084], [9.082, 6.04, 10.443], [0.859, 2.231, 10.693], [4.368, 4.579, 4.263], [4.347, 1.012, 8.448], [6.377, 1.954, 10.782], [1.067, 10.777, 0.891], [5.783, 6.256, 6.467], [1.858, 9.074, 2.823], [8.398, 0.552, 0.876], [5.187, 3.912, 9.355]]}}, "run_times": ["melt and quench on the learned potential PET-MAD-S 1.6, 6 runs (96 to 104 atoms): 4,914 to 8,877 s each on 4 vCPUs (AMD EPYC, Intel Xeon).", "r²SCAN+rVV10 relaxation in VASP, 6 runs (96 to 104 atoms): 467 to 5,344 s each on 16 vCPUs (AMD EPYC, Intel Xeon).", "r²SCAN response to a field in VASP, 4 runs (96 to 104 atoms): 1,469 to 3,725 s each on 16 vCPUs (AMD EPYC, Intel Xeon).", "r²SCAN response to a field in VASP (again, by damped steps, as the Born charges had missed their sum rule), 2 runs (96 atoms): 2,669 to 2,773 s each on 16 vCPUs (AMD EPYC, Intel Xeon).", "r²SCAN+rVV10 force constants in VASP, 4 runs (96 to 104 atoms): 794 to 1,694 s each on 16 vCPUs (AMD EPYC, Intel Xeon).", "r²SCAN+rVV10 elastic constants in VASP, 6 runs (96 to 104 atoms): 1,416 to 4,080 s each on 16 vCPUs (AMD EPYC, Intel Xeon).", "HSE06 levels in VASP, 4 runs (96 to 104 atoms): 280 to 495 s each on 16 vCPUs (AMD EPYC, Intel Xeon).", "r²SCAN optical spectrum in VASP, 4 runs (96 to 104 atoms): 707 to 1,471 s each on 16 vCPUs (AMD EPYC, Intel Xeon)."]}